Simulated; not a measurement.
{"film": "amorphous In–Ga–Zn oxide (In:Ga:Zn = 10:1:1)", "defect": "one N in place of an O", "series": "N atoms in place of O in amorphous In–Ga–Zn oxide (In:Ga:Zn = 10:1:1), from site to site", "method": "Plane-wave PAW DFT in our DFT code, at the one k-point (¼, ¼, ¼) and at the film's own fixed lattice. r²SCAN found the structures, with the middle of a smooth cutoff at 330 eV in the searches and then at 540 eV. HSE06, DD-PBE0 and HISS are single points at those structures, at 510 eV. DD-PBE0 has 1/ε∞ = 0.25 of exact exchange, by the film's calculated ε∞, and HISS is a double range-separated hybrid. An even number of electrons was relaxed without spin, and then tested for a lower magnetic state in r²SCAN, but not in the hybrids. \"HSE06, relaxed\" is no single point, but has each structure converged again in HSE06. At each charge DFT relaxed starting structures about the site. Where a first round of those gave a form of the wanted sort, with an even number of electrons, a learned potential proposed more. The lowest form of that sort was taken, which needn't be the lowest in the cell. Where hops were searched, it then settled, step by step, into any lower minimum that it reaches with its charge kept, either over less than 0.2 eV or, if that minimum is no hop away, by a way no higher than its lowest hop. The film wasn't annealed about it. At −1 it's the ion N³⁻ at the chosen O's site, or within 2.5 Å of it. At 0 that N has one hole, and at +1 it's bonded to a neighbouring O, wherever the two then lie. A lone N with two holes, or one that is bonded to several O, wasn't searched. A single hole counts as trapped if two atoms have at least 0.45 of its spin in r²SCAN, by Hirshfeld's moments. r²SCAN tends to spread a hole, and to distort the film too little about it. It may find none where a hybrid would, and the hybrids' single points may bind one too weakly. That, or a missed form, would make the correlation energy U too low. A formation energy has the Fermi level at the same method's conduction edge, counts N from ½N₂ and O from ½O₂ at rest, and has Kumagai and Oba's correction for a charge's images. A level (q/q′) is the Fermi level at which those charges' lowest forms tie. Unless they say otherwise, levels are counted from the same method's conduction edge in the perfect cell, with its atoms at rest, so a positive one is in the band. The valence edge is that cell's highest filled level, and a level under it means that the holes would rather be in the band. Two charges' forms may lie at different places, and what is calculated from both then includes the energy of that move. The edges are from a 2×2×2 mesh through Γ. Electrons that spread over more than a quarter of the atoms are the band's, and give no value. Atoms' charges and spins, lengths and harmonic wavenumbers are r²SCAN's, the last with all but the defect's own atoms held. A free energy adds the ideal gases, those atoms' modes and an O₂'s spin states, less the chosen O's three modes for each O of the film that those atoms include or replace, and no other change in the film's vibrations or edges. To see whether the glass itself had relaxed, each of r²SCAN's forms was undone and relaxed, which can miss a gain. A form one hop away wasn't, and may include one. It's the end of a hop that was recorded, and others may end lower. In, Ga and Zn count as bonded to O, F or N within 2.65, 2.35 and 2.5 Å, and to Cl within 0.35 more. Two anions are bonded within 2.1 Å, or 2.3 with Cl. A metal's count of O leaves out an added O₂. Its bond to O is broken or made if it passes that length by 0.15 Å on both sides. Coordinates are in Å from the middle of the defect's anions, or from the O that has most of a lone hole, as are a form's distances to the chosen site and to other forms. The film's change leaves out any atom that is added or taken out, with its bonds.", "film's_making": "The film is modelled by 7 cubic, periodic and stoichiometric cells of 177 atoms, with no surface and no hydrogen of their own. A learned potential cooled each from a melt, at 30 K/ps from 1,900 to 700 K, at no pressure. Most compositions were cooled more slowly, but those like this one then tend to crystallise. 1 more of this film's cells was dropped for beginning to crystallise. r²SCAN relaxed the cells to zero pressure, though a cube keeps a shear stress of about 1 GPa, and aged them: it put a vacancy (neutral, and +2) or a proton at each O, or a hydride beside each metal atom, relaxed, undid that and relaxed again, and kept any form that was over 0.04 eV lower with no O–O or metal–metal bond. A wider search can still find lower ones. A sputtered or ALD film isn't made so, and its structure may differ.", "known_errors": "At 30 sites of ten such defects in three compositions, r²SCAN's search was repeated with up to twice the starts and other random shakes. Of their 55 forms, 51 kept their energy within 0.05 eV. The other four differed by 0.3 to 0.5 eV (20 to 35% of r²SCAN's mean gap), two each way, so a search can miss a lower form. In cells four times as large, relaxed again in r²SCAN at the lower cutoff and with no new search, 55 formation energies moved by 0.13 eV, and 39 levels by 0.12 (root mean squares; both about 9% of that gap). Those of charged added O, of two holes and of two trapped electrons moved by up to 0.5. At the same structures, 16 r²SCAN levels differed in VASP by 0.04 eV, and 47 formation energies by 0.08 (root mean squares; 3 and 6% of that gap). From each method's conduction edge, 27 two-electron levels of added O, and of N, F or Cl in an O's place, lay on average 0.60 eV higher in r²SCAN than in the RPA with G₀W₀'s edge, and 0.42 higher in HSE06 (20 and 14% of G₀W₀'s gap). DD-PBE0's and HISS's differed from the RPA's by 2 and 4% of it (root mean squares).", "lab_check": "No energy or level of this defect in an amorphous film was compared with a measurement, so those and their trends with composition are unchecked. In crystals, the enthalpies of making Zn₃N₂, GaN and InN from their metals' oxides and N₂, with O₂ given off, were compared with measured ones, at 298 K and with r²SCAN's harmonic modes. HSE06's were 8% too low (0.39 eV for each N; a root mean square), which misses our bar of 0.2 eV, DD-PBE0's 8%, r²SCAN's 6% and HISS's 3%. HSE06's changes between metals were off by 22% of the measured changes, within our bar of 50%. In crystalline ZnO, the (0/−1) level's depth under the conduction edge was compared with a measured optical threshold. HSE06's was 45% too shallow (0.95 eV), which misses our bar of 0.3 eV, r²SCAN's 72%, DD-PBE0's 30% and HISS's 27%, though a threshold can overstate a level's depth. There HSE06 puts most of the neutral form's hole on N, as is observed. The level's change between oxides is unchecked. HSE06's gap of amorphous InGaZnO₄ is 21% under measured ones, and DD-PBE0's and HISS's are 8 to 9% over.", "cell": {"atoms": "In60 Ga6 Zn6 O105", "side_Å": 13.31, "film's_density_g/cm³": 6.57}, "site": "cell 2, site 77 (In2GaZn), an O that was chosen at random, apart from its cell's others", "that_O_in_the_perfect_film": {"its_metals_(and_how_many_O_each_has)": "Zn at 1.97 Å (4 O), In at 2.13 Å (6 O), Ga at 2.15 Å (5 O), In at 2.21 Å (5 O)", "Bader_charge_e": -1.29, "electron's_potential_energy_over_the_mean_at_O_eV": 0.16, "atoms_within_3.5_Å_of_it_xyz": "O 0.00 0.00 0.00; Zn -0.39 -1.20 1.52; In 0.86 0.22 -1.93; Ga 1.82 0.56 0.99; In -0.91 2.01 0.13; O 0.65 1.97 1.54; O 2.21 -1.33 0.98; O 2.46 1.15 -0.69; O 0.21 2.33 -1.77; O -2.31 -0.90 1.98; O -2.41 -1.78 -1.11; O -2.80 1.47 0.72; O -0.63 -3.10 0.92; O 1.99 -1.57 -2.18; O -0.90 0.34 -3.21; O 0.67 -0.93 3.27"}, "cell's_gap_eV": {"r²SCAN": 1.1, "HSE06": 2.11, "DD-PBE0": 2.8, "HISS": 3.0, "HSE06, relaxed": 2.17}, "calculated_static_permittivity_in_the_correction": 14.6, "charges": [{"charge": "+1", "starting_structures": "33", "it_is": "N bonded to an O", "bonds": ["O–N at 1.534 Å"], "its_anions": [{"atom": "O", "its_metals_(and_how_many_O_each_has)": "Ga at 1.87 Å (4 O)", "Bader_charge_e": -0.91}, {"atom": "N", "its_metals_(and_how_many_O_each_has)": "Zn at 2.01 Å (3 O), In at 2.20 Å (4 O), In at 2.26 Å (5 O)", "Bader_charge_e": -0.86}], "from_the_chosen_site_Å": 1.04, "film's_change": {"furthest_move": "In by 1.10 Å", "move_over_0.5_Å": "2 In and 3 O", "bonds_broken": "4 In–O and 2 Zn–O", "bonds_made": "2 In–O"}, "atoms_within_3.5_Å_xyz": "O 0.42 0.43 0.48; N -0.42 -0.43 -0.48; Zn -0.49 -1.91 0.89; Ga 2.12 -0.33 0.32; In -1.88 1.07 -1.14; In 0.70 -0.52 -2.44; O 2.43 0.30 -1.39; O 0.11 1.61 -2.51; O 2.19 -2.17 0.38; O -2.44 -1.64 1.36; O 0.63 -1.77 2.66; O 2.96 0.43 1.75", "its_own_atoms'_wavenumbers_cm⁻¹": [740, 573, 524, 466, 248, 199], "highest_filled_Kohn–Sham_level,_where_it's_over_the_valence_edge_and_lies_at_the_defect,_from_the_conduction_edge_eV": {"r²SCAN": -0.46, "HSE06": -1.39, "DD-PBE0": -2.08, "HISS": -2.27, "HSE06, relaxed": -1.35}, "formation_energy_eV": {"r²SCAN": 4.86, "HSE06": 5.04, "DD-PBE0": 5.35, "HISS": 5.78, "HSE06, relaxed": 5.05}, "of_which_the_images'_correction_in_r²SCAN_eV": 0.09, "to_add_for_a_free_energy_eV": {"against": "1 bar of N₂ and 0.2 bar of O₂"}}, {"charge": "0", "starting_structures": "8, of which 1 shared their charge with a band, or had no bond to hold it", "its_anions": [{"atom": "N", "its_metals_(and_how_many_O_each_has)": "Zn at 1.97 Å (3 O), In at 2.15 Å (5 O), In at 2.17 Å (4 O)", "Bader_charge_e": -1.13, "spin": 0.76}], "atoms_with_at_least_0.1_of_the_hole's_spin": [{"atom": "N", "its_metals_(and_how_many_O_each_has)": "Zn at 1.97 Å (3 O), In at 2.15 Å (5 O), In at 2.17 Å (4 O)", "Bader_charge_e": -1.13, "spin": 0.76, "is_the_defect's_own_atom": true}], "from_the_chosen_site_Å": 0.32, "film's_change": {"furthest_move": "Zn by 0.34 Å"}, "atoms_within_3.5_Å_xyz": "N 0.00 0.00 0.00; Zn -0.10 -1.08 1.64; In 1.12 0.27 -1.82; In -0.72 2.03 0.21; Ga 2.29 0.63 1.16; O 0.97 1.92 1.56; O -2.12 -1.70 -0.97; O 0.51 2.42 -1.69; O 2.48 -1.25 1.13; O 2.75 1.17 -0.57; O -2.04 -0.82 2.13; O -2.65 1.60 0.90; O -0.36 -3.03 1.08; O -0.64 0.43 -3.14; In -3.33 -0.39 0.30; O 2.29 -1.52 -2.05; Ga -1.22 -3.19 -0.55", "formation_energy_eV": {"r²SCAN": 4.54, "HSE06": 4.64, "DD-PBE0": 4.64, "HISS": 4.74, "HSE06, relaxed": 4.63}}, {"charge": "−1", "starting_structures": "25", "it_is": "a nitride ion", "its_anions": [{"atom": "N", "its_metals_(and_how_many_O_each_has)": "Zn at 1.93 Å (3 O), Ga at 1.98 Å (4 O), In at 2.11 Å (5 O), In at 2.16 Å (4 O)", "Bader_charge_e": -1.52}], "from_the_chosen_site_Å": 0.09, "film's_change": {"furthest_move": "Zn by 0.42 Å", "bonds_broken": "2 Zn–O", "bonds_made": "1 Zn–O"}, "atoms_within_3.5_Å_xyz": "N 0.00 0.00 0.00; Zn -0.50 -1.22 1.41; Ga 1.67 0.50 0.94; In 0.79 0.17 -1.95; In -1.00 1.91 0.09; O 0.36 2.00 1.74; O 2.45 1.19 -0.69; O 2.34 -1.34 0.99; O 0.19 2.33 -1.87; O -2.41 -0.96 1.90; O -2.48 -1.83 -1.20; O -0.70 -3.16 0.86; O -2.97 1.44 0.65; O 1.98 -1.61 -2.24; O 0.61 -1.00 3.21; O -0.97 0.32 -3.31", "its_own_atoms'_wavenumbers_cm⁻¹": [682, 532, 484], "highest_filled_Kohn–Sham_level,_where_it's_over_the_valence_edge_and_lies_at_the_defect,_from_the_conduction_edge_eV": {"r²SCAN": -0.31, "HSE06": -1.11, "DD-PBE0": -1.79, "HISS": -1.85, "HSE06, relaxed": -1.17}, "formation_energy_eV": {"r²SCAN": 4.69, "HSE06": 4.53, "DD-PBE0": 4.24, "HISS": 4.4, "HSE06, relaxed": 4.49}, "of_which_the_images'_correction_in_r²SCAN_eV": 0.1, "to_add_for_a_free_energy_eV": {"against": "1 bar of N₂ and 0.2 bar of O₂", "100 °C": -0.04}}], "between_the_charges'_forms_in_r²SCAN_Å": {"+1 and 0": 1.2, "+1 and −1": 1.0, "0 and −1": 0.4}, "levels_from_the_conduction_edge_eV": {"(+1/−1)": {"r²SCAN": -0.09, "HSE06": -0.26, "DD-PBE0": -0.56, "HISS": -0.69, "HSE06, relaxed": -0.28}, "(+1/0)": {"r²SCAN": -0.32, "HSE06": -0.4, "DD-PBE0": -0.71, "HISS": -1.04, "HSE06, relaxed": -0.42}, "(0/−1)": {"r²SCAN": 0.15, "HSE06": -0.11, "DD-PBE0": -0.4, "HISS": -0.34, "HSE06, relaxed": -0.14}}, "those_levels_over_the_valence_edge_eV": {"(+1/−1)": {"r²SCAN": 1.01, "HSE06": 1.85, "DD-PBE0": 2.24, "HISS": 2.31, "HSE06, relaxed": 1.89}, "(+1/0)": {"r²SCAN": 0.77, "HSE06": 1.71, "DD-PBE0": 2.08, "HISS": 1.96, "HSE06, relaxed": 1.76}, "(0/−1)": {"r²SCAN": 1.25, "HSE06": 2.0, "DD-PBE0": 2.39, "HISS": 2.66, "HSE06, relaxed": 2.03}}, "correlation_energy_U,_the_second_electron's_level_less_the_first's_eV": {"r²SCAN": 0.47, "HSE06": 0.29, "DD-PBE0": 0.31, "HISS": 0.69, "HSE06, relaxed": 0.27}, "stablest_of_these_charges_at_the_conduction_edge,_before_any_hop": {"r²SCAN": "0", "HSE06": "−1", "DD-PBE0": "−1", "HISS": "−1", "HSE06, relaxed": "−1"}, "those_methods_agree_on_it": false, "formation_energy_of_this_site's_bare_vacancy,_before_any_settling_elsewhere,_by_charge_eV": {"+2": {"r²SCAN": 2.27, "HSE06": 2.36, "DD-PBE0": 2.98, "HISS": 3.37, "HSE06, relaxed": 2.4}}, "energy_of_filling_it_from_½N₂,_with_electrons_at_the_conduction_edge_eV": {"from charge +2 to −1": {"r²SCAN": 2.42, "HSE06": 2.17, "DD-PBE0": 1.26, "HISS": 1.03, "HSE06, relaxed": 2.09}}, "note_on_the_runs": "A run of rough relaxations has up to four, with the time of all and the steps of the longest.", "run_times": ["rough r²SCAN relaxations of a search, in our DFT code, 33 runs (177 atoms): 125 to 2,159 s each on 4 vCPUs (AMD EPYC, Intel Xeon).", "relaxations with a learned potential, and not DFT, 2 runs (177 atoms): 7 to 8 s each on one shared H100.", "r²SCAN relaxation and single point, in our DFT code, 4 runs (177 atoms): 266 to 412 s each on 8 vCPUs (AMD EPYC, Intel Xeon).", "single points in HSE06, DD-PBE0, HISS, with the search for lower states, in our DFT code, 3 runs (177 atoms): 43 to 120 s each on one H100.", "HSE06 relaxation and single point, in our DFT code, 3 runs (177 atoms): 28 to 67 s each on one H100.", "r²SCAN force constants by finite differences, in our DFT code, 3 runs (177 atoms): 409 to 1,115 s each on 8 vCPUs (AMD EPYC, Intel Xeon).", "the molecule N₂ in each method, with its modes, in our DFT code (2 atoms): 176 s on 8 vCPUs (AMD EPYC 9755).", "the molecule O₂ in each method, in our DFT code (2 atoms): 82 s on one H200.", "rough r²SCAN relaxations of a search, in our DFT code (177 atoms): 32 s on 8 vCPUs (AMD EPYC).", "single points in HSE06, DD-PBE0, HISS, with the search for lower states, in our DFT code (177 atoms): 40 s on one H200.", "HSE06 relaxation and single point, in our DFT code (177 atoms): 27 s on one H200.", "single points in r²SCAN, HSE06, DD-PBE0, HISS, with the search for lower states, in our DFT code (177 atoms): 156 s on one H200.", "single points in HSE06, with the search for lower states, in our DFT code (177 atoms): 43 s on one H200."]}